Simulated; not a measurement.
{"formula": "V5CAs3", "space_group": "P6_3/mcm", "property": "magnetic ordering temperature, exchange couplings and magnons", "method": {"name": "r²SCAN linear response, with a classical Monte Carlo", "program": "The DFT code and UppASD 6.0.2"}, "notes": ["The spins are turned slightly, with all the electrons free to relax, and the energy is mapped on E = −Σ J e·e over pairs of unit vectors, so a positive J favours parallel spins.", "The model leaves out anisotropy, which can hold a collinear order against a small gain.", "The Curie–Weiss temperature is much rougher than an ordering temperature, and can have the wrong sign where couplings compete.", "A coupling's neighbours are the number of such pairs that an atom of its first site has, on average.", "An element's sites are numbered as they come in the structure.", "The remaining notes are on the crystal's structure and ground state.", "r²SCAN can give a metal moments that are too large, or that the real one lacks, and can choose the wrong order."], "caution": "Some of these results are doubtful; see the notes after them.", "values": {"neel_temperature_K": null, "mean_field_temperature_K": null, "curie_weiss_temperature_K": 171, "model_keeps_the_order": false, "magnon_bandwidth_meV": null, "mean_spins_with_what_they_induce_μB": {"V1": 0.99, "V2": 0.43}, "chief_couplings": [{"pair": "V1–V1", "distance_Å": 2.62, "neighbours": 2, "spins": "opposed", "J_meV": -34.7}, {"pair": "V1–V1", "distance_Å": 4.11, "neighbours": 3, "spins": "opposed", "J_meV": 10.1}, {"pair": "V1–V1", "distance_Å": 4.87, "neighbours": 3, "spins": "parallel", "J_meV": 7.3}, {"pair": "V1–V1", "distance_Å": 4.87, "neighbours": 3, "spins": "parallel", "J_meV": 5.1}, {"pair": "V1–V1", "distance_Å": 5.24, "neighbours": 2, "spins": "parallel", "J_meV": 3.9}, {"pair": "V2–V2", "distance_Å": 2.76, "neighbours": 2, "spins": "parallel", "J_meV": 1.8}, {"pair": "V2–V2", "distance_Å": 3.06, "neighbours": 4, "spins": "opposed", "J_meV": -3.0}, {"pair": "V2–V2", "distance_Å": 4.12, "neighbours": 2, "spins": "opposed", "J_meV": -1.0}, {"pair": "V1–V2", "distance_Å": 3.13, "neighbours": 3, "spins": "parallel", "J_meV": 1.5}, {"pair": "V1–V2", "distance_Å": 3.13, "neighbours": 3, "spins": "opposed", "J_meV": 0.5}, {"pair": "V1–V2", "distance_Å": 5.7, "neighbours": 6, "spins": "half opposed", "J_meV": 1.8}]}, "structure": {"cell": {"a": 7.119, "c": 5.237}, "sites": [["V", "4d", "1/3", "2/3", 0], ["V", "6g", 0.2235, 0, 0.25], ["C", "2b", 0, 0, 0], ["As", "6g", 0.5975, 0, 0.25]], "relaxed_in": "r²SCAN", "starting_structure": "a calculated one from the Materials Project"}, "ground_state": {"method": "r²SCAN", "program": "dft", "energy_above_hull_meV_per_atom": 134, "magnetic_order": "antiferromagnetic"}, "notes_on_the_results": {"notes": ["In this calculation it is a metal.", "All of one atom's couplings add up to: V1 +105, V2 +18.6 meV. In such a sum each counts as positive where it favours this order. The model fades them out between 12 and 24 Å, and each sum is of the faded ones, though the chief couplings are given whole. Couplings that aren't listed change these sums markedly. In the model, parallel spins lie 6.5 meV per spin above this order, with the structure held.", "Cooled in UppASD, the model ends in a spiral or canted state, 1.4 meV per spin below this order. That gain is 5.1% of the cooled state's energy. In that state the V1–V2 pairs at 5.70 Å that are opposed in this order have a mean cosine of 0.00, and the V1–V2 pairs at 5.70 Å that are parallel in this order have a mean cosine of 0.00.", "In a classical Monte Carlo (UppASD) the cooled state orders at 253 K, against 408 K in mean field. Since that state isn't the collinear order that was calculated, neither of its temperatures is given as a value. Couplings from small turns may not hold so far from the calculated order, so they suggest only that turning some spins would lower it. Moments this small change their size as they turn, which the model leaves out, so the temperatures may be wrong by a factor of two or more.", "The response is on a k-mesh of 480 points, with a smearing of 0.1 eV.", "A metal's distant couplings converge slowly. In our test on 142 metals of up to 16 atoms, by the force theorem, a k-mesh 1.5 times as fine, with the couplings faded out by 36 Å, changed the mean-field temperature by a median 1%. It changed those stiffnesses and magnon speeds that we would give as values by a median 3%, and one in ten by over 14%, and it reversed the order's stability against small turns in 9 of the metals."]}, "run_times": {"this_property": ["r²SCAN single point (18 atoms, 80 k-points, spin-polarised, light settings): 26 s on 4 vCPUs (AMD EPYC).", "r²SCAN single point with exchange couplings (18 atoms, 480 k-points, spin-polarised): 12 min on 60 vCPUs (Intel Xeon).", "UppASD, classical Heisenberg Monte Carlo temperature scan with the model's ground state (10 spins and 12,624 couplings per cell, supercells of some thousands of spins): 12 min on 4 vCPUs (AMD EPYC).", "Together these used 13 vCPU-hours."]}}